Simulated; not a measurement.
{"formula": "Ni12GaSi3", "space_group": "P4/mmm", "property": "electric field gradients and quadrupole couplings", "method": {"name": "r²SCAN", "program": "our DFT code", "known_error": "In our tests on 74 crystals, none a known magnet or with a U, 83 quadrupole couplings lay typically 10% from the measured ones, but small ones can be far off, and in four salts with nearly degenerate d orbitals Fe's Mössbauer splittings were mostly 1.6 to 3 times too large."}, "notes": ["The gradients are for atoms at rest. Vzz is the tensor's principal value of largest size. A coupling is the size of eQVzz/h, for the isotope's tabulated quadrupole moment Q (Stone, IAEA, INDC(NDS)-0833, 2021). A site's number counts its element's sites in the structure's order.", "The gradients are those of the magnetic state, whose order, uneven filling of the orbitals or slight distortion can give a site a gradient or an asymmetry that the structure's symmetry forbids. Where it makes a site's atoms differ, the largest is given. An NQR line leaves out the hyperfine field of that order, which would split it."], "caution": "Some of these results are doubtful; see the notes after them.", "values": {"sites": {"Ni1": {"Vzz_1e21_V_per_m2": -2.13, "asymmetry": 0.0, "isotope": "61Ni", "quadrupole_coupling_size_MHz": 8.33, "highest_NQR_line_MHz": 4.16}, "Ni2": {"Vzz_1e21_V_per_m2": -4.93, "asymmetry": 0.0, "isotope": "61Ni", "quadrupole_coupling_size_MHz": 19.3, "highest_NQR_line_MHz": 9.65}, "Ni3": {"Vzz_1e21_V_per_m2": -4.48, "asymmetry": 0.0, "isotope": "61Ni", "quadrupole_coupling_size_MHz": 17.5, "highest_NQR_line_MHz": 8.77}, "Ni4": {"Vzz_1e21_V_per_m2": -3.52, "asymmetry": 0.03, "isotope": "61Ni", "quadrupole_coupling_size_MHz": 13.8, "highest_NQR_line_MHz": 6.89}, "Ni5": {"Vzz_1e21_V_per_m2": -4.61, "asymmetry": 0.05, "isotope": "61Ni", "quadrupole_coupling_size_MHz": 18.1, "highest_NQR_line_MHz": 9.04}, "Ga": {"Vzz_1e21_V_per_m2": 0.65, "asymmetry": 0.0, "Vzz_axis": "along c", "isotope": "69Ga", "quadrupole_coupling_size_MHz": 2.69, "highest_NQR_line_MHz": 1.34}, "Si1": {"Vzz_1e21_V_per_m2": -0.01}, "Si2": {"Vzz_1e21_V_per_m2": -0.16, "asymmetry": 0.0}}}, "structure": {"cell": {"a": 3.483, "c": 13.933}, "sites": [["Ni", "1a", 0, 0, 0], ["Ni", "1b", 0, 0, 0.5], ["Ni", "2g", 0, 0, 0.2535], ["Ni", "4i", 0, 0.5, 0.1302], ["Ni", "4i", 0, 0.5, 0.3763], ["Ga", "1c", 0.5, 0.5, 0], ["Si", "1d", 0.5, 0.5, 0.5], ["Si", "2h", 0.5, 0.5, 0.2508]], "relaxed_in": "r²SCAN", "starting_structure": "a calculated one from the Alexandria database"}, "ground_state": {"method": "r²SCAN", "program": "our DFT code", "energy_above_hull_meV_per_atom": 0, "magnetic_order": "ferromagnetic", "kind_of_order_is_decided_in_this_method": false}, "notes_on_the_results": {"notes": ["By Löwdin's projections, Ga's p orbital along the axis of Vzz holds 0.88 electrons, and the two across it 0.87 each on average. These counts move charge from anions to cations, so they compare only between sites with like neighbours, and to about 0.03 electron. In our tests an imbalance of under 0.2 electron followed the gradient poorly.", "The gradient at Ni1, Ni2, Ni3, Ni4 and Ni5 is less sure than the known error says. In our repeats of gradients over 0.3 × 10²¹ V/m² that passed our other checks, our DFT code's and VASP's sizes differed by over a quarter at 17 of 48 sites of Ni and 12 of 44 of Ir, against 4% of all others.", "At Ni1, Ni2, Ni3, Ni4, Ni5, Si1 and Si2, a coarser mesh of k-points may change the gradient by up to a quarter, or by 0.04 × 10²¹ V/m² where it is small.", "At Si1 the asymmetry comes out as 0.00. Only Vzz is given as a value, and it shows only that the gradient is near zero, since in a metal so small a one may be mostly the k-mesh's noise.", "The remaining notes are on the crystal's structure and ground state.", "The magnetic order is undecided, since the lowest states are too close to rank with confidence. DFT often gives a metal weak moments that the real one lacks, so this one's may not be real."]}, "run_times": {"this_property": ["Our DFT code, r²SCAN single point with electric field gradients, 2 runs (16 atoms, spin-polarised): 65 s (512 k-points) and 2.2 min (1,176 k-points) on 16 vCPUs (Intel Xeon).", "Our DFT code, r²SCAN single point (16 atoms, 1,568 k-points, spin-polarised): 2.8 min on 16 vCPUs (Intel Xeon).", "Together these used 96 vCPU-minutes."]}}